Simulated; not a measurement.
{"formula": "MgCd2ZnTe4", "space_group": "I-4", "property": "point defect", "of": {"defect": "Zn vacancy"}, "method": {"name": "DD-RSH-CAM supercell at one k-point, with the atoms held where r²SCAN+rVV10 left them after a search in PBEsol, and corrected for its size", "program": "VASP 6.6.1, with our DFT code for the band gap and the permittivities, and pydefect 0.10.1 for the correction", "known_error": "This sort of defect wasn't checked systematically, but donors' levels deeper than 0.1 eV were 0.4 eV from measured ones on average, and anion vacancies' 0.2 eV."}, "notes": ["Charges from +4 to −2 were calculated, in a supercell of 48 atoms whose images lie 11.9 Å apart. There, at one mean-value k-point, away from Γ, VASP relaxed 29 defect structures with PBEsol, and then, with r²SCAN+rVV10, the best at each charge that the defect held. A relaxation stops, often at its first step in the second functional, once it is predicted to gain under 4 meV more in the first or 8 meV in the second, and that gain is counted. One that runs out of steps may have up to 50 meV left. The size correction (after Kumagai and Oba) uses a static permittivity of 9.5 to 9.6 by axis.", "VASP then ran DD-RSH-CAM on seven of the defect's structures and on the perfect cell, with the atoms held. Those are the states that were stable in r²SCAN or might become so, and the hybrid hasn't tested any other charge. The valence-band top is the perfect cell's highest level, moved by r²SCAN's step from its k-point to the true top, and the gap of 2.6 eV is DD-RSH-CAM's by our DFT code. These values leave out spin–orbit coupling, which narrows the ground state's gap by 0.26 eV. DD-RSH-CAM's share of exact exchange falls from 100% at short range to 15% at long range, which is the inverse of the crystal's electronic permittivity, and is half way between at 0.4 Å.", "At a charge of 0 or above, the vacancy's holes can bond the anions around it in many ways. So further starting structures brought those anions together, or moved one towards the empty site. The most promising new structures, if any, were also relaxed in r²SCAN+rVV10, and count where it finds them clearly lower. A still lower one isn't ruled out.", "Only the nearest neighbours are listed, so longer bonds may be left out.", "The remaining notes are on the crystal's structure and ground state.", "The gap in r²SCAN+rVV10 is typically 20 to 30% too narrow, by our tests.", "With spin–orbit coupling a gap in r²SCAN+rVV10 is usually too narrow, so it needn't be nearer the real one than the gap without."], "caution": "Some of these results are doubtful; see the notes after them.", "values": {"host_band_gap_eV": 2.63, "stable_charges": [2, 0, -1, -2], "further_charges_may_be_stable": true, "transition_levels": [{"charges": "+2/0", "above_valence_band_eV": 0.41, "below_conduction_band_eV": 2.22}, {"charges": "0/-1", "above_valence_band_eV": 0.93, "below_conduction_band_eV": 1.7}, {"charges": "-1/-2", "above_valence_band_eV": 0.97, "below_conduction_band_eV": 1.66}]}, "structure": {"cell": {"a": 6.387, "c": 12.766}, "sites": [["Mg", "2a", 0, 0, 0], ["Cd", "2b", 0, 0, 0.5], ["Cd", "2c", 0, 0.5, 0.25], ["Zn", "2d", 0, 0.5, 0.75], ["Te", "8g", 0.2345, 0.2593, 0.8711]], "relaxed_in": "r²SCAN+rVV10", "starting_structure": "a calculated one from the Open Quantum Materials Database"}, "ground_state": {"method": "r²SCAN+rVV10", "program": "our DFT code", "energy_above_hull_meV_per_atom": 8, "magnetic_order": "none"}, "notes_on_the_results": {"notes": ["As the Fermi level rises through the gap, the defect's charge goes from +2 to 0, then −1, then −2. (+2/0) lies 0.41 eV above the valence-band top and 2.22 eV below the conduction-band bottom. It takes more than one electron at once, and there the charge +1 lies at most 0.41 eV higher (which is what a free hole adds to the charge of 0), so the size of any negative U isn't known. (0/−1) lies 0.93 eV above the valence-band top and 1.70 eV below the conduction-band bottom. (−1/−2) lies 0.97 eV above the valence-band top and 1.66 eV below the conduction-band bottom.", "Counting from the valence-band top, the study from r²SCAN+rVV10's energies, in HSE06's gap of 2.1 eV, has (+2/0) at 0.10 eV; (0/−1) unsettled at 0.31 eV; (−1/−2) at 0.93 eV. That puts (+2/0) 2.04 eV and (−1/−2) 1.21 eV below HSE06's conduction-band bottom. That study's energy at a charge of −1 isn't plain r²SCAN's, whose self-interaction tends to spread a carrier. The trapped hole's energy is taken from its orbital, as calculated in the same structure without that carrier.", "At a charge of −2, its 4 nearest Te (at first 2.64 Å away) move about 0.2 Å inwards. At a charge of −1, with one unpaired electron and 56% of the atoms' spin on two Te, its 4 nearest Te (at first 2.64 Å away) move about 0.15 Å inwards. At a charge of 0, its 4 nearest Te (at first 2.64 Å away) move by 0.1 to 0.5 Å inwards, and two Te have formed a bond of 2.84 Å. At a charge of +2, one Te atom nearby moves 1.9 Å towards the site, and then has 2 Te at 2.80 Å and 1 Mg at 3.14 Å.", "With self-interaction taken out, the study in r²SCAN traps a hole 0.93 eV from the valence-band top, at a charge of −1. Methods can differ by half an eV or more on such a carrier, even on one structure.", "The charge −1 is stable by only 0.02 eV, which is within this method's error, so it may not be stable at all."]}, "run_times": {"this_property": ["Our DFT code, r²SCAN DFPT permittivity and Born charges with their ground state (8 atoms, 75 k-points, 7×7×7 k-mesh for the density and further k-points of its own for the field's response): 54 s on 16 vCPUs (AMD EPYC).", "Our DFT code, RPA@r²SCAN dielectric matrix at one q-point with its ground state (8 atoms, 4 k-points, 1,086 empty bands, 150 eV screening cutoff): 30 s on 16 vCPUs (AMD EPYC).", "Our DFT code, DD-RSH-CAM single point (8 atoms, 32 k-points): 46 s on 16 vCPUs (AMD EPYC).", "Our DFT code, DD-RSH-CAM's screened stand-in single point with band energies (8 atoms, 32 k-points, bands at 1 k-point): 54 s on 16 vCPUs (AMD EPYC).", "Our DFT code, r²SCAN single point, 2 runs (8 atoms): 14 s (128 k-points) and 20 s (32 k-points) on 4 vCPUs.", "Our DFT code, r²SCAN single point with band energies (8 atoms, 32 k-points, bands at 49 k-points): 5 s on 16 vCPUs (AMD EPYC).", "Our DFT code, r²SCAN single point with band energies, 2 runs (8 atoms): 6 s (75 k-points, bands at 4 k-points) and 12 s (32 k-points, bands at 13 k-points) on 4 vCPUs.", "Our DFT code, HSE06 single point with band energies (8 atoms, 32 k-points, bands at 1 k-point): 43 s on 16 vCPUs (Intel Xeon).", "Our DFT code, r²SCAN DFPT Γ-point phonons, permittivity and Born charges with their ground state (8 atoms, 75 k-points, 7×7×7 k-mesh for the density and further k-points of its own for the field's response): 3.4 min on 4 vCPUs (Intel Xeon 6975P-C).", "pydefect, finite-size charge corrections, 44 runs: 1 to 3 s each on 4 vCPUs, summing to 96 s.", "Its runs, timed or not, include those on the perfect crystal, and the semilocal search for the defect's structures."]}}